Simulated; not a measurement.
{"formula": "La3Te4", "space_group": "I-43d", "property": "a calculation that gave no result", "of": {"calculation": "a core-hole calculation", "settings": {"element": "Te", "functional": "hse06"}}, "method": {"name": "a core-hole calculation in HSE06, for the crystal as relaxed in r²SCAN+rVV10", "program": "dft"}, "structure": {"cell": {"a": 9.657}, "sites": [["La", "12a", 0.375, 0, 0.25], ["Te", "16c", 0.0755, 0.0755, 0.0755]], "relaxed_in": "r²SCAN+rVV10", "starting_structure": "a measured one from the Crystallography Open Database"}, "ground_state": {"method": "r²SCAN+rVV10", "program": "dft", "energy_above_hull_meV_per_atom": 1, "magnetic_order": "none"}, "notes_on_the_results": {"notes": ["The DFT code gave no binding energy, since with the hole the supercell's moments or occupations changed by more than it allows for a hole."]}, "run_times": {"this_calculation": ["HSE06 single point (14 atoms, 4×4×4 k-mesh): 1.8 min on 16 vCPUs (Intel Xeon).", "HSE06 ΔSCF core-level binding energy from a ground state and a spin-polarised core-hole run, with its final state rejected (56 atoms, 16 k-points): 2.6 h on 32 vCPUs (Intel Xeon).", "Together these used 83 vCPU-hours."]}}